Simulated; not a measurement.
{"formula": "CaSn", "space_group": "Cmcm", "property": "optical response and colour of a metal", "method": {"name": "r²SCAN", "program": "dft", "known_error": "In our tests on 21 metals, its reflectance near 633 nm missed the measured one by 4 percentage points in the median, but by 19 to 28 in copper, TiN and AuAl₂, and in an earlier test by 38 in VN."}, "notes": ["The spectrum is that of independent particles, without local fields or spin–orbit coupling. The free electrons' damping isn't calculated, but taken as 0.1 eV. The transitions between bands are smeared by 0.1 eV, and their lifetimes, which would smooth peaks and dips, are left out.", "A reflectance is a flat surface's at normal incidence, and the colour is that of its mirror reflection in daylight. They and ε are means over polarisations. The film is free-standing and has that mean ε, and the sunlight is AM1.5G. The sphere is far smaller than the wavelength, and a value for a range is a mean over photon energy.", "The lowest plasmon is taken as the first energy at which ε₁ rises through zero with an ε₂ under 2, or under 5 if that zero is sharp. The strongest peak of energy loss can lie far higher."], "values": {"unscreened_plasma_energy_of_free_electrons_eV": 2.91, "least_unscreened_plasma_energy_over_polarisations_eV": 2.29, "polarisation_of_plasmon_and_onset": "along c", "lowest_plasmon_eV": 0.76, "interband_onset_eV": null, "width_of_clear_window_above_plasmon_eV": 0.0, "reflectance_percent": {"450 nm": 47, "550 nm": 47, "633 nm": 45, "650 nm": 44}, "permittivity_at_633_nm": {"ε1": 17, "ε2": 15}, "interband_ε2": {"0.5 eV": 3.5, "0.75 eV": 4.9, "1 eV": 5.6, "1.25 eV": 3.9, "1.5 eV": 7.5, "2 eV": 17, "3 eV": 17, "5 eV": 6.0}, "colour_CIELAB": {"L*": 74, "a*": 0, "b*": 0, "C*": 1}, "sunlight_absorbed_by_an_opaque_piece_percent": 59, "daylight_through_a_10_nm_film_percent": 23, "width_of_hyperbolic_range_eV": 0.02, "absorption_of_a_small_sphere_in_water_um2_per_um3": {"400 to 700 nm": 10, "700 to 1350 nm": 3.9}, "mean_interband_ε2_from_800_to_2500_nm": 5.1}, "structure": {"cell": {"a": 4.818, "b": 11.521, "c": 4.37}, "sites": [["Ca", "4c", 0, 0.1335, 0.25], ["Sn", "4c", 0, 0.4155, 0.25]], "relaxed_in": "r²SCAN", "starting_structure": "a calculated one from the Materials Project"}, "ground_state": {"method": "r²SCAN", "program": "dft", "energy_above_hull_meV_per_atom": 0, "magnetic_order": "none"}, "notes_on_the_results": {"notes": ["The free electrons' plasma energy is 2.91 eV (3.1 along a, 2.3 along b and 3.2 along c). The plasmon is given for light polarised along c, where the crystal conducts best. With the transitions between bands, the lowest plasmon lies at 0.76 eV, where that polarisation's ε₁ rises through zero and ε₂, with the free electrons' part, is 3.9. With such a loss a zero counts only if its width is under a fifth of its energy, and this one's is 0.15 eV, which depends on the assumed damping. By axis, the lowest plasmons are: none under 8 eV (a zero at 0.95 eV is too damped) along a, none under 8 eV (a zero at 0.48 eV is too damped) along b and 0.76 eV along c.", "Up to 8 eV, the mean ε₂ of the transitions between bands has local peaks of 6.4 at 0.9 eV and 21 at 2.2 eV. For light polarised along c, the ε₂ of the transitions between bands is already over 1 at 0.3 eV, the lowest energy that is looked at, so no onset is given. It is over 1 at the plasmon, so no clear window, in which it would stay under 1, opens there.", "At 633 nm, by axis, ε is 11 + 12i along a, 15 + 13i along b and 25 + 21i along c. Depending on the polarisation, it reflects 40% along a, 43% along b and 52% along c, a contrast of 12 points.", "Between 0.5 and 5 eV, a small sphere of it in water absorbs with its most prominent peak at 0.72 eV, where its cross-section for each volume is 10 μm² per μm³ and ε is −2.3 + 4.2i for the polarisation that absorbs most. By 5 eV that cross-section has risen further, to 83. The sphere's plasmon needs ε₁ near −3.5 and a small ε₂.", "From 2.35 eV to 3.94 eV, ε₁ is negative for one polarisation and positive for another, and that is the widest of several such stretches. But to count as hyperbolic it has to be larger in size than ε₂ in both, and no such range is 0.05 eV wide. Within that stretch it comes nearest at 3.40 eV, where ε is 5.7 + 11i along a, −7.0 + 13i along b and −4.7 + 9.5i along c."]}, "run_times": {"this_property": ["r²SCAN single point with independent-particle optics (4 atoms, 480 k-points, 44 empty bands): 2.8 min on 4 vCPUs (AMD EPYC)."]}}